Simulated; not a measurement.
{"formula": "La2RuSn4", "space_group": "Amm2", "property": "Mössbauer parameters", "of": {"nucleus": "119Sn"}, "method": {"name": "r²SCAN", "program": "dft", "known_error": "In our tests its isomer shifts missed 27 measured ones by 0.12 mm/s on average, and its splittings were typically a quarter off, and too large for tin(II)."}, "notes": ["The parameters are for atoms at rest. Velocities are for the γ ray of 23.87 keV. The splitting has the sign of eQVzz, for the excited level's tabulated quadrupole moment Q of −132 mb (Stone, IAEA, INDC(NDS)-0833, 2021). A site's number counts its element's sites in the structure's order.", "The isomer shift is against CaSnO₃ or SnO₂, from the density at the nucleus by a straight line that is fitted to the measured shifts of 27 sites. How well it ranks similar crystals hasn't been tested.", "Spin–orbit coupling is left out, which can move the gradients at and beside Sn. In our tests it moved some heavy elements' by next to nothing, and Bi's in Bi₂Se₃ by over half."], "structure": {"cell": {"a": 4.628, "b": 4.716, "c": 17.349}, "sites": [["La", "2a", 0, 0, 0], ["La", "2b", 0.5, 0, 0.2073], ["Ru", "2a", 0, 0, 0.7969], ["Sn", "2a", 0, 0, 0.3634], ["Sn", "2a", 0, 0, 0.6482], ["Sn", "2b", 0.5, 0, 0.535], ["Sn", "2b", 0.5, 0, 0.8642]], "relaxed_in": "r²SCAN", "starting_structure": "a calculated one from the Materials Project"}, "values": {"sites": {"Sn1": {"isomer_shift_mm_per_s": 1.99, "quadrupole_splitting_mm_per_s": -2.5, "Vzz_1e21_V_per_m2": 30.2, "asymmetry": 0.11, "Vzz_axis": "along a"}, "Sn2": {"isomer_shift_mm_per_s": 1.91, "quadrupole_splitting_mm_per_s": -1.08, "Vzz_1e21_V_per_m2": 13.1, "asymmetry": 0.09, "Vzz_axis": "along a"}, "Sn3": {"isomer_shift_mm_per_s": 2.19, "quadrupole_splitting_mm_per_s": 1.64, "Vzz_1e21_V_per_m2": -18.9, "asymmetry": 0.55, "Vzz_axis": "along b"}, "Sn4": {"isomer_shift_mm_per_s": 2.02, "quadrupole_splitting_mm_per_s": -2.82, "Vzz_1e21_V_per_m2": 33.8, "asymmetry": 0.17, "Vzz_axis": "along b"}}, "mean_isomer_shift_mm_per_s": 2.03}, "ground_state": {"method": "r²SCAN", "program": "dft", "energy_above_hull_meV_per_atom": 42, "magnetic_order": "none"}, "notes_on_the_results": {"notes": ["By Löwdin's projections, Sn1's valence shell holds 1.40 s and 2.64 p electrons, of which the p orbital along the axis of Vzz holds 0.71 electrons, and the two across it 0.96 each on average; Sn3's valence shell holds 1.44 s and 2.71 p electrons, of which the p orbital along the axis of Vzz holds 1.07 electrons, and the two across it 0.82 each on average; Sn4's valence shell holds 1.39 s and 2.62 p electrons, of which the p orbital along the axis of Vzz holds 0.68 electrons, and the two across it 0.97 each on average. These counts move charge from anions to cations, so they compare only between sites with like neighbours, and to about 0.03 electron. In our tests such counts followed large changes of a gradient, but not always those of about 10%. In a few test crystals an s electron was worth about +3.6 mm/s of shift, and a p electron −0.4.", "The remaining notes are on the crystal's structure and ground state.", "The crystal lies 42 meV per atom above another structure of this formula, one built by analogy in space group Pnma."]}, "run_times": {"this_property": ["r²SCAN single point with electric field gradients, 2 runs (7 atoms): 19 s (1,080 k-points) and 49 s (2,240 k-points) on 16 vCPUs (AMD EPYC).", "r²SCAN single point (7 atoms, 512 k-points): 68 s on 4 vCPUs (AMD EPYC).", "Together these used 23 vCPU-minutes."]}}